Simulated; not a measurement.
{"formula": "LiBaAlP2", "space_group": "C2/m", "property": "orbital make-up of the electronic states", "method": {"name": "r²SCAN, with Löwdin's projections of the states", "program": "our DFT code", "known_error": "In our tests on 61 crystals, our DFT code and VASP agreed within 0.05 eV on a centre and 1 point on a share nine times in ten, but another choice of orbitals often changes a share by 10 to 60% of itself, and typically moves a centre by 0.1 eV, or by 0.3 for an early metal's d and 0.7 for a metal's p."}, "notes": ["Our DFT code projects the states on free atoms' orbitals, made orthogonal by Löwdin's method, and our own script averages over energy, so counts and shares are approximate.", "A shell's centre is the mean energy of the middle 80% of its filled states, over all its element's atoms, and its marks are the means around their 10% and 90% points. Its count includes its share of the bonds, so a formally empty shell has one too.", "Energies are from the valence-band top, and states are counted down to −17 eV. A shell may have gaps between its marks, so its centre is a mean and needn't be a level. Weight in a distant band can pull a mark far out, and the centre too.", "The shares of the highest filled and the lowest empty state are means over any states that are degenerate with them. Those within 0.3 eV can differ, since a flatter band nearby can outweigh that state.", "The rest of the states lies in shells that aren't named, such as most elements' outer s, or in no orbital, as between the atoms. Most metals' empty p shells aren't projected on, so their neighbours' counts and shares take in part of that weight.", "The empty d shell of Ba is projected on for the shares, and not for the counts.", "The d shell of Ba is wide enough to take in part of the neighbours' states, so its weight in the filled states can be too high.", "These states are calculated without spin–orbit coupling, which would split Ba 5p."], "structure": {"cell": {"a": 13.08, "b": 4.068, "c": 9.894, "beta": 122.26}, "sites": [["Li", "4i", 0.151, 0, 0.4339], ["Ba", "4i", 0.3233, 0, 0.8553], ["Al", "4i", 0.4686, 0, 0.3274], ["P", "4i", 0.0525, 0, 0.8285], ["P", "4i", 0.3391, 0, 0.4252]], "relaxed_in": "r²SCAN", "starting_structure": "a calculated one from the Alexandria database"}, "values": {"filled_shells": {"Ba 5p": {"electrons_per_atom": 6.0, "centre_eV": -13.33, "lower_mark_eV": -13.7, "upper_mark_eV": -12.5}, "Al 3p": {"electrons_per_atom": 1.9, "centre_eV": null, "lower_mark_eV": null, "upper_mark_eV": -1.7}, "P 3p": {"electrons_per_atom": 4.5, "centre_eV": -1.94, "lower_mark_eV": -4.3, "upper_mark_eV": -0.6}}, "shares_within_0.3_eV_of_the_valence_band_top_percent": {"P 3p": 90, "Ba 5d": 5, "Al 3p": 1, "the rest": 4}, "shares_within_0.3_eV_of_the_conduction_band_bottom_percent": {"Ba 5d": 56, "Al 3p": 14, "P 3p": 10, "the rest": 20}, "shares_of_the_highest_filled_state_percent": {"P 3p": 94, "Ba 5d": 3, "the rest": 3}, "shares_of_the_lowest_empty_state_percent": {"Ba 5d": 52, "Al 3p": 14, "P 3p": 11, "the rest": 22}}, "ground_state": {"method": "r²SCAN", "program": "our DFT code", "energy_above_hull_meV_per_atom": 0, "magnetic_order": "none"}, "notes_on_the_results": {"notes": ["Part of Al 3p lies far down, among the s bands, which pull its lower mark down to −10.1 eV, and can pull its centre too, which comes out at −4.89 eV, so neither is given as a value.", "The highest energy at which Ba 5p holds most of the states is −12.97 eV, and the next band begins 1.80 eV above that.", "The remaining notes are on the crystal's structure and ground state.", "At its size, the gap in r²SCAN is typically 20 to 40% too narrow, by our tests, and can be under half the real one."]}, "run_times": {"this_property": ["Our DFT code, r²SCAN single point with density of states, 2 runs (10 atoms, 7×7×7 k-mesh, 15×15×15 k-mesh for the density of states): 64 to 91 s each on 16 vCPUs (Intel Xeon).", "Of these, the runs added for the analysis of the shells (methods run: r²SCAN) used 24 vCPU-minutes.", "Of these, the runs added for the analysis of the band edges (methods run: r²SCAN) used 17 vCPU-minutes.", "A calculation may also rest on runs that weren't added for it."]}}